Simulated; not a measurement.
{"material": "5 layers of MoSe₂, stacked as AbA BcB CaC AbA CaC", "series": ["5 layers of MoSe₂: the stacking changes"], "method": "Plane-wave PAW DFT in VASP, with static nuclei and a dipole correction, for a free-standing stack. It's relaxed in r²SCAN+rVV10 at 380 eV and 12×12 k-points, and again in each of rev-vdW-DF2, optB86b-vdW and LDA, on that method's own lattice. The lattice is the lone layer's. HSE06-D3(BJ) gives single points on the r²SCAN+rVV10 structures, at 350 eV and 6×6 k-points. Levels are generalised Kohn–Sham ones, on the mesh and the lines of symmetry, or for HSE06 on its mesh and at the main method's edges and valleys. Spin–orbit coupling is left out unless it's named, and starts with spin were tried in r²SCAN+rVV10. Each layer's type of structure is assumed, and it may never have been made in that form. The stacking is chosen, and keeps its threefold symmetry. It needn't be the lowest. The FFT grids are set by hand, so that compared runs share them, and VASP warns wherever one is under its accurate size.", "definitions": "A stacking's letters are its planes' sites from the bottom, with capitals for the anions and a space between layers. Two layers are parallel if the sites run the same way from the first plane of each to its second. The binding energy is against the layers alone on the same lattice, per area of one interface, and a spacing is between the facing planes of atoms. The potential's step is the electrostatic potential in the vacuum above less that below, and so is positive where the dipole points up. An electron's vacuum level is that much higher below than above. The polarisation is the dipole per area, which is ε₀ times the step. The moved electrons are those that cross the middle of a gap as the layers are put together.", "known_errors": ["Against measurements, r²SCAN+rVV10's mean absolute error, as a share of their mean, is 16% for the steps of BN's and four dichalcogenides' parallel stacks of 2 to 6 layers (chiefly Wang et al., arXiv:2108.07659, and Cao et al., arXiv:2407.20303; 14 values, mostly too low; 18% in changes between like cases, with 13 of 16 the right way; mark met); 0.3% for hexagonal layers' lattice constants, against their bulk crystals' (11 values, mostly too high; 2.2% in changes between like cases, with 53 of 53 the right way; mark met); 1.6% for the distances between layers' middles, against their bulk crystals' (13 values, mostly too high; 3.4% in changes between like cases, with 67 of 67 the right way; mark met). The marks are our own, and were set beforehand.", "r²SCAN+rVV10's steps are 10% off measured ones in bilayers and 20% in thicker stacks, for BN and dichalcogenides. It puts MoS₂'s above those of WS₂, MoSe₂ and WSe₂, where the one study of all four puts it lowest.", "The LDA has no long-range dispersion. Its binding energies in an early sample of bilayers differ from r²SCAN+rVV10's by 34% (144 cases, mostly below, and 50% at worst).", "Band edges and gaps weren't checked against measurements. These methods' gaps, HSE06's included, are usually under a free layer's quasiparticle gap."], "layers": [{"layer": "MoSe₂", "structure": "trigonal prismatic (H)", "r²SCAN+rVV10": {"own_lattice_constant_A": 3.302, "strain_percent": 0.0, "size_of_its_own_step_V": 0.0}}], "each_layer_against_the_one_below": ["parallel", "parallel", "parallel", "parallel"], "lattice_constant_A": {"r²SCAN+rVV10": 3.302, "rev-vdW-DF2": 3.294, "optB86b-vdW": 3.291, "LDA": 3.244}, "binding_energy_meV_per_A2": {"r²SCAN+rVV10": 21.74, "LDA": 12.87}, "spacings_from_the_bottom_A": {"r²SCAN+rVV10": [3.251, 3.244, 3.244, 3.251], "rev-vdW-DF2": [3.154, 3.154, 3.154, 3.153], "optB86b-vdW": [3.167, 3.168, 3.167, 3.166], "LDA": [3.039, 3.046, 3.046, 3.039]}, "potential's_step_mV": {"r²SCAN+rVV10": -99.3, "rev-vdW-DF2": -109.5, "optB86b-vdW": -104.5, "LDA": -137.2, "HSE06-D3(BJ)": -95.9}, "methods_agree_on_its_sign": "yes", "polarisation_pC_per_m": {"r²SCAN+rVV10": -0.879, "rev-vdW-DF2": -0.97, "optB86b-vdW": -0.925, "LDA": -1.215, "HSE06-D3(BJ)": -0.849}, "rise_of_the_mean_potential_at_the_atoms_from_each_layer_to_the_next_mV": {"r²SCAN+rVV10": [-40.3, -49.4, -47.8, 38.3], "rev-vdW-DF2": [-43.4, -54.7, -52.0, 40.6], "rev-vdW-DF2 with spin–orbit coupling": [-43.6, -54.7, -52.0, 40.8], "optB86b-vdW": [-41.9, -52.3, -49.6, 39.3], "LDA": [-53.7, -68.8, -64.4, 49.7], "HSE06": [-38.5, -47.8, -46.5, 36.9]}, "electrons_moved_up_across_each_gap_1e12_per_cm2": {"r²SCAN+rVV10": [1.41, 1.51, 1.52, -1.42]}, "gap_eV": {"r²SCAN+rVV10": 1.07, "rev-vdW-DF2": 0.878, "rev-vdW-DF2 with spin–orbit coupling": 0.856, "optB86b-vdW": 0.907, "LDA": 0.777, "HSE06": 1.489}, "valence_and_conduction_edges_against_the_vacuum_above_eV": {"r²SCAN+rVV10": [-5.219, -4.149], "rev-vdW-DF2": [-5.211, -4.332], "rev-vdW-DF2 with spin–orbit coupling": [-5.194, -4.338], "optB86b-vdW": [-5.178, -4.271], "LDA": [-5.157, -4.381], "HSE06": [-5.418, -3.929]}, "their_places": {"r²SCAN+rVV10": ["Γ, with 1%, 10%, 35%, 43% and 10% on the layers from the bottom", "0.56 of the way from Γ to K, with 24%, 39%, 25%, 9% and 3% on the layers from the bottom"], "rev-vdW-DF2 with spin–orbit coupling": ["Γ, with 1%, 8%, 33%, 46% and 12% on the layers from the bottom", "0.56 of the way from Γ to K, with 26%, 39%, 24%, 9% and 3% on the layers from the bottom"], "HSE06": ["Γ, with 1%, 11%, 36%, 42% and 10% on the layers from the bottom", "0.56 of the way from Γ to K, with 22%, 38%, 26%, 10% and 3% on the layers from the bottom"]}, "r²SCAN+rVV10_structure": {"cell_A": [[2.8598, -1.6511, 0.0], [2.8598, 1.6511, 0.0], [0.0, 0.0, 44.0]], "fractional_positions": {"Se": "0.0000 0.0000 0.1636; 0.0000 0.0000 0.2391; 0.3333 0.3333 0.3130; 0.3333 0.3333 0.3885; 0.6667 0.6667 0.4622; 0.6667 0.6667 0.5378; 0.0000 0.0000 0.6115; 0.0000 0.0000 0.6870; 0.6667 0.6667 0.7609; 0.6667 0.6667 0.8364", "Mo": "0.3333 0.3333 0.2014; 0.6667 0.6667 0.3508; 0.0000 0.0000 0.5000; 0.3333 0.3333 0.6492; 0.0000 0.0000 0.7986"}}, "run_times": ["r²SCAN+rVV10 relaxation in VASP, 3 runs (3 atoms): 43 to 157 s each on 8 vCPUs (AMD EPYC).", "r²SCAN+rVV10 relaxation in VASP (15 atoms): 1,110 s on 16 vCPUs (AMD EPYC).", "r²SCAN+rVV10 single point and bands in VASP (15 atoms): 290 s on 32 vCPUs (AMD EPYC).", "rev-vdW-DF2 relaxation in VASP, 2 runs (3 atoms): 66 to 89 s each on 8 vCPUs (AMD EPYC).", "rev-vdW-DF2 relaxation in VASP (15 atoms): 667 s on 16 vCPUs (Intel Xeon).", "rev-vdW-DF2 single point and bands in VASP (15 atoms): 269 s on 16 vCPUs (AMD EPYC).", "rev-vdW-DF2 single point and bands with spin–orbit coupling in VASP (15 atoms): 783 s on 32 vCPUs (Intel Xeon).", "optB86b-vdW relaxation in VASP, 2 runs (3 atoms): 65 to 77 s each on 8 vCPUs (AMD EPYC).", "optB86b-vdW relaxation in VASP (15 atoms): 443 s on 16 vCPUs (AMD EPYC).", "optB86b-vdW single point and bands in VASP (15 atoms): 374 s on 16 vCPUs (AMD EPYC).", "LDA relaxation in VASP, 2 runs (3 atoms): 22 to 33 s each on 8 vCPUs (AMD EPYC, Intel Xeon).", "LDA relaxation in VASP (15 atoms): 549 s on 16 vCPUs (AMD EPYC).", "LDA single point and bands in VASP (15 atoms): 319 s on 16 vCPUs (AMD EPYC).", "r²SCAN+rVV10 single points with spin in VASP (15 atoms): 1,329 s on 16 vCPUs (Intel Xeon).", "r²SCAN+rVV10 single points of the layers, together and alone, in VASP (15 atoms): 511 s on 16 vCPUs (Intel Xeon).", "HSE06-D3(BJ) single point in VASP (15 atoms): 1,248 s on 32 vCPUs (AMD EPYC)."]}